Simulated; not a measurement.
{"formula": "TbCr3(BO3)4", "space_group": "R32", "property": "effective masses", "method": {"name": "r²SCAN+U without spin–orbit coupling or phonons, as the bare bands' conductivity masses, averaged over each edge's carriers at 300 K", "program": "Our DFT code and BoltzTraP2 26.3.1"}, "notes": ["A carrier's mass is the harmonic mean over directions.", "The distance to the next band is the least at one k-point, among the states within 0.1 eV of the edge.", "A density-of-states mass is that of one band with both spins which would hold as many carriers.", "Real 4f levels, which are left out, can lie within the gap, and then take the place of a band edge.", "The moments are held in their order, which a real crystal may have lost at 300 K. Another order, even of nearly the same energy, can halve or double a heavy mass.", "These masses can depend strongly on the U, and with the same U two codes differed by a quarter in one of our tests. Real carriers in such a crystal may hop as small polarons, which are left out.", "Coordinates of k are in the reciprocal axes of the conventional cell.", "The remaining notes are on the crystal's structure and ground state.", "Tb is calculated as trivalent, with its 4f electrons held in the core, so their moment and levels are left out. Its PAW file is pslibrary's, regenerated with an added f projector that was set by agreement with VASP.", "Tb's filled 4f level can really lie above the anions' bands, and narrow the gap greatly.", "In our tests on oxides, the gap in r²SCAN with a U missed measured ones by 0.5 eV on average, and was about as often too wide as too narrow.", "r²SCAN+U can choose the wrong magnetic order, or give one to a crystal that really has none."], "caution": "Some of these results are doubtful; see the notes after them.", "structure": {"cell": {"a": 9.48, "c": 7.487}, "sites": [["Tb", "3a", 0, 0, 0], ["Cr", "9d", 0.5548, 0, 0], ["B", "3b", 0, 0, 0.5], ["B", "9e", 0.4439, 0, 0.5], ["O", "9e", 0.5894, 0, 0.5], ["O", "9e", 0.8549, 0, 0.5], ["O", "18f", 0.0284, 0.2138, 0.1818]], "relaxed_in": "r²SCAN+U (U = 1 eV on Cr)", "starting_structure": "a calculated one from the Alexandria database"}, "values": {"electron_mass_mₑ": 4.1, "electron_masses_by_direction_mₑ": {"in the ab plane": 3.8, "along c": 5.1}, "electron_density_of_states_mass_mₑ": 2.4, "effective_density_of_conduction_states_at_300_K_per_cm3": 9.5e+19, "conduction_bottom_at": "Γ", "distance_to_the_next_conduction_band_of_its_spin_eV": 0.03, "distance_to_the_conduction_bottom_of_the_other_spin_eV": 0.77, "hole_mass_mₑ": 3.6, "hole_masses_by_direction_mₑ": {"in the ab plane": 3.6, "along c": 3.7}, "hole_density_of_states_mass_mₑ": 3.1, "effective_density_of_valence_states_at_300_K_per_cm3": 1.4e+20, "valence_top_at": "near k = (0, 0, 0.86)", "distance_to_the_next_valence_band_of_its_spin_eV": 0.05, "distance_to_the_valence_top_of_the_other_spin_eV": 0.98}, "ground_state": {"method": "r²SCAN+U", "program": "our DFT code", "energy_above_hull_meV_per_atom": 12, "magnetic_order_without_4f_moments": "ferromagnetic"}, "notes_on_the_results": {"on_the_method": {"known_error": "We have no test on magnets or on bands as narrow as its electrons' and holes', whose masses depend strongly on the functional and the U, and whose real carriers often hop as small polarons."}}, "run_times": {"this_property": ["Our DFT code, r²SCAN+U single point with band energies, 6 runs (20 atoms, 256 k-points, spin-polarised): from 9 s (bands at 1 k-point) to 74 s (bands at 320 k-points) on 16 vCPUs, summing to 3.6 min.", "BoltzTraP2, band interpolation and Boltzmann transport (20 atoms, 9 bands, 257 irreducible k-points): 9 s on 4 vCPUs (AMD EPYC).", "Together these used 58 vCPU-minutes."]}}